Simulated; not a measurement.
{"formula": "Ba2Pd2Zn", "space_group": "C2/c", "property": "relaxed structure and formation energy", "method": {"name": "r²SCAN", "program": "dft", "known_error": "On alloys and other crystals with few anions or none in our tests, it missed measured formation enthalpies by 0.05 eV per atom and volumes by 1.5% on average. Its competing phases and elements may have used any of our builds. Put on one zero, their energies agreed within 0.13 meV per atom in nine of ten, but about one magnetic run in fifty ended in another state."}, "notes": ["A learned potential took the relaxation's first steps, and DFT finished it. No distortion of lower symmetry was looked for, except any that an order of spins or orbitals brings, so the crystal may be unstable against one.", "The hull is built from a list of measured and predicted phases of these elements, in the same method. Most of those were relaxed by a learned potential and then loosely by DFT, which in a few left the potential's cell as it was.", "In our tests the cohesive energies of 22 transition metals missed by 0.4 eV per atom on average, and a compound carries its elements' errors in proportion.", "The states at the Fermi level are averaged over about 0.1 eV.", "The formation energy is relative to bcc Ba, fcc Pd (ferromagnetic in r²SCAN, unlike the real metal; the moments lower that metal by about 10 meV per Pd atom) and hcp Zn."], "values": {"formation_energy_eV_per_atom": -0.532, "energy_above_hull_meV_per_atom": 31, "cohesive_energy_eV_per_atom": 3.28, "band_gap_eV": 0.0, "states_at_fermi_level_per_eV_per_atom": 0.61, "unenhanced_sommerfeld_coefficient_mJ_per_K2_per_mol_of_atoms": 1.43, "density_g_per_cm3": 6.95, "volume_Å3_per_atom": 26.43, "magnetic_order": "none", "dimensions_of_bonding": 3, "is_polar": false, "nearest_neighbours_Å": {"Pd–Zn": 2.66, "Ba–Pd": 3.21}, "neighbours": {"Ba": "6 Pd at 3.21 to 3.40 Å, 4 Zn at 3.53 to 3.79 Å and 5 Ba at 3.87 to 3.91 Å", "Pd": "2 Zn at 2.66 and 2.68 Å (112° apart), 2 Pd at 2.99 and 3.07 Å and 6 Ba at 3.21 to 3.40 Å", "Zn": "4 Pd (2 at 2.66 and 2 at 2.68 Å) and 8 Ba at 3.53 to 3.79 Å [icosahedron]"}, "lowest_mixture_of_other_formulas": [{"formula": "BaPdZn", "space_group": "P6_3/mmc", "share_of_atoms": 0.6, "formation_energy_eV_per_atom": -0.546, "structure_is_from": "OQMD"}, {"formula": "BaPd", "space_group": "P6_3/mmc", "share_of_atoms": 0.4, "formation_energy_eV_per_atom": -0.589, "structure_is_from": "the Materials Project"}], "energy_above_that_mixture_meV_per_atom": 31}, "structure": {"cell": {"a": 10.393, "b": 6.242, "c": 8.379, "beta": 103.47}, "sites": [["Ba", "8f", 0.1509, 0.1348, 0.1497], ["Pd", "8f", 0.1233, 0.3736, 0.5054], ["Zn", "4e", 0, 0.6139, 0.25]], "relaxed_in": "r²SCAN", "before_relaxation": {"source": "a calculated one from the Alexandria database", "space_group": "C2/c", "cell": {"a": 10.535, "b": 6.277, "c": 8.493, "beta": 103.13}, "sites": [["Ba", "8f", 0.1511, 0.1319, 0.15], ["Pd", "8f", 0.124, 0.3728, 0.5052], ["Zn", "4e", 0, 0.6109, 0.25]]}}, "notes_on_the_results": {"notes": ["Another structure of this formula, one built by analogy with a form of Eu₂Pd₂Zn, in space group Immm, lies 10 meV per atom above the crystal.", "No lower state came from starting with parallel or opposed spins."]}, "run_times": {"relaxation_and_ground_state": ["The learned potential PET-MAD, first guess at the structure, which DFT may not use (10 atoms): 19 s on 4 vCPUs (AMD EPYC).", "r²SCAN single point, 3 runs (10 atoms): from 15 s (147 k-points, light settings) to 40 s (48 k-points, spin-polarised) on 4 vCPUs (Intel Xeon), summing to 73 s.", "r²SCAN single point, 9 runs: from 6 s (10 atoms, 147 k-points, spin-polarised, light settings) to 40 s (20 atoms, 72 k-points, spin-polarised, light settings) on 16 vCPUs, summing to 2.5 min.", "r²SCAN relaxation (10 atoms, 144 k-points, 5 steps): 20 s on 16 vCPUs (Intel Xeon).", "r²SCAN single point with band energies (10 atoms, 192 k-points, bands at 234 k-points): 25 s on 16 vCPUs (Intel Xeon).", "Together these used 58 vCPU-minutes."]}}